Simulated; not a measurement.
{"formula": "Ba3VO6", "space_group": "Cmc2_1", "property": "magnetic ground state among collinear orders", "method": {"name": "r²SCAN", "program": "dft", "known_error": "On insulators without a U in our tests, it told rightly whether a magnet has a net moment or is an antiferromagnet in 124 of 135, missed measured ordered moments by 0.4 μB on average, and gave an order to 9 of 22 that really have none. Its competing phases and elements may have used one too. Put on one zero, their energies agreed within 0.13 meV per atom in nine of ten, but about one magnetic run in fifty ended in another state."}, "notes": ["The moments are spins alone, and a site's is that within a sphere whose radius is about 0.4 of its atom's shortest bond.", "A label such as O4 counts that element's sites, in the structure's order.", "Where the moments lie on non-metals, the gap in r²SCAN can be far narrower than a hybrid functional's."], "caution": "Some of these results are doubtful; see the notes after them.", "structure": {"cell": {"a": 10.477, "b": 13.16, "c": 5.738}, "sites": [["Ba", "4a", 0, 0.107, 0], ["Ba", "8b", 0.1944, 0.3898, 0.0291], ["V", "4a", 0, 0.3044, 0.5707], ["O", "4a", 0, 0.295, 0.2711], ["O", "4a", 0, 0.4274, 0.6685], ["O", "8b", 0.1314, 0.2468, 0.6913], ["O", "8b", 0.1617, 0.0075, 0.267]], "relaxed_in": "r²SCAN", "starting_structure": "a calculated one from the Alexandria database"}, "values": {"magnetic_order": "ferromagnetic", "kind_of_order_is_decided_in_this_method": false, "net_moment_μB_per_formula_unit": 1.0, "magnetisation_T": 0.059, "site_moments_μB": {"O4": 0.5}, "list_of_orders": [{"order": "parallel spins", "energy_meV_per_magnetic_atom": 0}, {"order": "spins opposed in none of the O4–O4 pairs at 2.88 Å, none at 3.38 Å and half at 6.83 Å", "energy_meV_per_magnetic_atom": 0.1}, {"order": "spins opposed in none of the O4–O4 pairs at 2.88 Å, none at 3.38 Å and all at 6.83 Å", "energy_meV_per_magnetic_atom": 0.1}, {"order": "spins opposed in none of the O4–O4 pairs at 2.88 Å, all at 3.38 Å and all at 6.83 Å", "energy_meV_per_magnetic_atom": 2.1}, {"order": "spins opposed in all of the O4–O4 pairs at 2.88 Å, none at 3.38 Å and none at 6.83 Å (0.3 μB on O)", "energy_meV_per_magnetic_atom": 132}]}, "ground_state": {"method": "r²SCAN", "program": "dft", "energy_above_hull_meV_per_atom": 99}, "notes_on_the_results": {"notes": ["By their coarse meshes of k-points, the list's energies can be several meV off.", "The magnetic order is undecided, since the lowest states are too close to rank with confidence. One of them has opposed spins and no net moment, and the values are for another.", "This is the lowest state found from 17 collinear starts. The list's distances and energies, per magnetic atom, are from rougher runs with fewer k-points, on the structure to which parallel spins first relaxed. With the two compared states relaxed and with the full k-points, the best other state (spins opposed in half of the pairs at 2.88 Å, none at 3.38 Å and half at 6.83 Å) lies 0.4 meV per magnetic atom higher. The list leaves out further states, from +2.2 up. The atoms that count as magnetic here are 1/3 of the O.", "Parallel spins gain 10.1 meV per magnetic atom by a distortion that changes the crystal's symmetry, to which an opposed order led, and the comparison allows for that.", "A distortion to a lower symmetry strains the crystal by up to 0.4% and shifts atoms by up to 0.10 Å, which is averaged out in the structure that is given."]}}